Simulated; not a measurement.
{"step": "MoCp2* + O* → Mo(Cp)* + cyclo[CH(O)CHCHCHCH]*", "abbreviations": {"Cp": "cyclopentadienyl, C5H5"}, "face": "Mo(110)", "about": "Part of a network of reactions for the thermal atomic layer deposition of Mo on itself. The slab was cut from the crystal at rev-vdW-DF2's lattice (a = 3.149 Å), and is 6.7 Å thick, with its lowest 50% of atoms held. In rev-vdW-DF2's tests of this slab with Cl, CO and an adatom, a finer k-mesh than the energies' moved an energy of adsorption by up to 0.03 eV (1.5%), a wider cell (where the site was the same) by 0.02 eV (0.8%), and more held layers by 0.02 eV (0.9%), where the percentages are of those energies' mean size. ", "method": "Plane-wave PAW DFT in our DFT code. rev-vdW-DF2 made the structures and vibrations, from starts that learned potentials proposed, and r²SCAN+rVV10, optB88-vdW and RPBE are single points on those structures. optB88-vdW is close kin to rev-vdW-DF2, so their agreement shows little, and RPBE has no dispersion, so it binds large fragments too weakly. A star marks what is adsorbed. Each fragment is alone in its cell on a clean face, where a film that grows is crowded and rough. Energies are electronic, with no zero-point energy unless they say so. The slab is Mo100, with its lowest 50 atoms held, in a cell of 1.75 nm² by 25 Å, with a dipole correction. Its k-mesh is 2×2 shifted for structures and 3×3 for energies, which are extrapolated from a Gaussian smearing of 0.2 eV. Each energy had a search for lower electronic states. rev-vdW-DF2's also tested for a magnet, and the other methods have spin only where it found one. Wavenumbers are with the slab held still, so by the reduced mass the stretch of a bond to one of its atoms is too low, by up to about half where that atom is much the lighter. Reactants and products are each at their lowest found, and apart, from runs that aren't among those timed here. Atoms count as bonded within 1.22 times the sum of their covalent radii plus 0.1 Å, and hollows of different stacking aren't told apart.", "search": "The learned potential PET-MAD began 32 scans, and refined the lowest, which it also tried at 24 other places. Another learned potential climbed from 32 copies of the lowest tops. DFT tried 3 of the lowest paths, and a lower one may exist. Moves between sites and conformers are taken to be faster than the step. One calculator jumped between all these structures, which is the likely cause of any warning on its trajectory's energy.", "known_errors": ["Against 15 barriers of small molecules on Ru, Rh, Ir and NiAl, derived from measurements (three are those of functionals that match molecular beams, one of them RPBE), the mean absolute error was 0.41 eV (46% of the mean size) in rev-vdW-DF2, 0.50 (55%) in r²SCAN+rVV10, 0.35 (39%) in optB88-vdW and 0.16 (18%) in RPBE. On average rev-vdW-DF2 put the 7 from the gas 0.56 eV (77%) too low, the 5 splittings on the surface 0.29 eV (31%) too low and the 3 recombinations 0.28 eV (22%) too high. In rev-vdW-DF2, 29 differences between them of over 0.2 eV (0.87 on average) were 58% off, and 86% had the right sign. So rev-vdW-DF2 missed our pass mark (0.2 eV and 25%, with differences under 50% off and 85% right in sign). RPBE met it. Trends between faces are barely tested. No measured case had a halogen, a precursor or a large ligand, or was on Mo or a silicide.", "In all 26 whole reactions that were checked against tabulated enthalpies (of metal halides, carbonyls and RuO₄), all four methods put the way from the gaseous precursor to the film too far uphill, by a mean 1.6 to 1.9 eV a molecule (47% to 57% of the mean size). Their spread doesn't show this error, and how it's shared among the steps is unknown.", "A random 162 steps were searched again on PET-MAD alone, about three times as hard and from another seed. In rev-vdW-DF2 its top was over 0.1 eV lower (about 14% of a typical barrier) in 24, and that much higher in 11. Only 10 of the lower ones were converged saddles that lead to the products, and those were at most 0.5 eV lower.", "As a test of the program alone, VASP made r²SCAN+rVV10 single points on the same structures for 1099 steps of smaller fragments without spin. Its barriers differed from our DFT code's by a mean 0.004 eV (0.6% of their mean size), and by at most 0.03."], "outcome": "On the lowest proposed path DFT couldn't converge this step's saddle, so the barrier is only an estimate, which may be too high or too low. The top is no stationary point: DFT relaxed it with its reacting coordinates held where PET-MAD's path was highest, and with springs on any other bond within the adsorbate that was about to part. Its distances from the slab were held too, as a first relaxation slid away from that point or was otherwise unsound. ", "reaction_energy_eV": {"rev-vdW-DF2": 1.54, "r²SCAN+rVV10": 1.64, "optB88-vdW": 1.59, "RPBE": 1.8, "range": "0.26 eV, 16% of their mean size (0.10 eV without RPBE)", "signs": "agree"}, "in_rev-vdW-DF2": {"apart": {"MoCp2*": "Mo to 4 Mo; C to 1 Mo (×4); C to 2 Mo; C to 3 Mo; H to 1 Mo", "O*": "O to 3 Mo", "Mo(Cp)*": "Mo to 4 Mo; C to 1 Mo; C to 2 Mo (×4)", "cyclo[CH(O)CHCHCHCH]*": "O to 2 Mo; C to 1 Mo (×2); C to 3 Mo; C to 2 Mo"}, "at_the_top": {"bonds_to_the_slab_Å": {"Mo1–Mo(s)": [2.44, 2.49, 2.68, 3.0], "C2–Mo(s)": [2.08], "C4–Mo(s)": [2.37, 2.39], "C6–Mo(s)": [2.19], "C8–Mo(s)": [2.19], "C10–Mo(s)": [2.41, 2.48, 2.5], "O22–Mo(s)": [2.03, 2.06, 2.11]}, "own_bonds_Å": {"C2–C4": 1.47, "C4–C6": 1.51, "C6–C8": 1.47, "C2–C10": 1.48, "C8–C10": 1.52, "Mo1–C12": 2.41, "Mo1–C14": 2.39, "C12–C14": 1.42, "Mo1–C16": 2.38, "C14–C16": 1.43, "Mo1–C18": 2.38, "C16–C18": 1.43, "Mo1–C20": 2.41, "C12–C20": 1.42, "C18–C20": 1.43}, "bader_charge_e": -1.91, "bader_charges_e": {"Mo1": 0.4, "C2": -0.21, "C4": -0.29, "C6": -0.05, "C8": -0.22, "C10": -0.35, "C12": -0.12, "C14": -0.13, "C16": -0.14, "C18": -0.13, "C20": -0.14, "O22": -1.02}, "work_function_eV": {"clean": 4.84, "with_it": 4.29}, "d_band_centre_of_the_bonded_atoms_when_clean_eV": -0.2, "largest_move_of_a_slab_atom_Å": 0.16, "wavenumbers_cm-1": "119i 31 38 48 95 109 157 159 177 248 278 282 292 309 327 358 394 460 570 573 576 590 667 691 710 742 756 770 774 811 813 818 846 850 863 865 899 932 983 990 994 997 1041 1046 1084 1106 1157 1169 1190 1236 1242 1274 1335 1344 1409 1411 2854 3007 3036 3076 3098 3120 3130 3142 3145 3155"}}, "notes": ["Whatever has over nine atoms other than H is in a wider cell than the rest. Each energy is taken against its own cell's clean slab."], "doubts": ["Some of these results are doubtful; see the notes after them."], "notes_on_the_results": {"doubts": ["MoCp2* has a ring that lies on the slab, and holds its Mo by only one carbon, so it's well on the way to splitting.", "Mo(Cp)* has a ring that lies on the slab, and holds its Mo by only one carbon, so it's well on the way to splitting."]}, "run_times": ["a search for a fragment's poses with the learned potential PET-MAD (121 atoms): 434 s on 16 vCPUs (AMD EPYC).", "a search for a step's saddles with the learned potential PET-MAD (122 atoms): 2,730 s on 16 vCPUs (AMD EPYC).", "rev-vdW-DF2 search for a saddle and its ends in our DFT code, with the learned potential PET-MAD choosing the steps (122 atoms): 18,397 s on 16 vCPUs (AMD EPYC).", "rev-vdW-DF2 relaxation of a slab in our DFT code (100 atoms): 112 s on 16 vCPUs (AMD EPYC).", "rev-vdW-DF2 single point on a slab in our DFT code, with a search for lower electronic states, 3 runs (100 to 122 atoms): 64 to 2,040 s each on 16 vCPUs (AMD EPYC, Intel Xeon).", "r²SCAN+rVV10 single point on a slab in our DFT code, with a search for lower electronic states, 2 runs (100 to 122 atoms): 253 to 410 s each on 16 vCPUs (AMD EPYC, Intel Xeon).", "optB88-vdW single point on a slab in our DFT code, with a search for lower electronic states, 2 runs (100 to 122 atoms): 78 to 364 s each on 16 vCPUs (AMD EPYC, Intel Xeon).", "RPBE single point on a slab in our DFT code, with a search for lower electronic states, 2 runs (100 to 122 atoms): 63 to 130 s each on 16 vCPUs (AMD EPYC, Intel Xeon).", "searches for saddles and their ends with a learned potential, and not DFT (122 atoms): 12 s on one shared H100.", "rev-vdW-DF2 relaxation of a held top in our DFT code, with the learned potential PET-MAD choosing the steps (122 atoms): 173 s on 16 vCPUs (Intel Xeon).", "rev-vdW-DF2 force constants of an adsorbate by finite differences in our DFT code, 4 runs (122 atoms): 1,121 to 1,614 s each on 16 vCPUs (AMD EPYC)."]}